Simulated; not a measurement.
{"formula": "C16H12ClNO3", "space_group": "P-1", "property": "Bader charges", "method": {"name": "r²SCAN+rVV10, with Bader's analysis of the density", "program": "our DFT code", "known_error": "In our tests on over 100 crystals, our DFT code's and VASP's mean charges of an element differed by 0.01 e in the median, and by about 0.3 e at most, in perchlorates, where our DFT code's match a calculation with all the electrons."}, "notes": ["Sites are numbered by element in the order of the structure's list, and are given only where an element's atoms differ by 0.05 e or more.", "A Bader charge is not an oxidation state: in a salt it's usually smaller, and in an alloy it also counts how the atoms share the space.", "Our own script averages the atoms' charges, and gives any maximum of the density on a bond between two like atoms of a non-metal or metalloid to those atoms.", "The remaining notes are on the crystal's structure and ground state.", "In a crystal of molecules, the gap in r²SCAN+rVV10 was typically 35 to 45% narrower than by G₀W₀ in our tests."], "structure": {"cell": {"a": 6.936, "b": 7.586, "c": 12.878, "alpha": 99.2, "beta": 101.5, "gamma": 96.15}, "sites": [["C", "2i", 0.0162, 0.1083, 0.3248], ["C", "2i", 0.0396, 0.7775, 0.0272], ["C", "2i", 0.0714, 0.9576, 0.3665], ["C", "2i", 0.0705, 0.6855, 0.9311], ["C", "2i", 0.0793, 0.1635, 0.6186], ["C", "2i", 0.0913, 0.411, 0.1449], ["C", "2i", 0.1488, 0.2261, 0.9503], ["C", "2i", 0.1811, 0.8627, 0.6984], ["C", "2i", 0.2396, 0.4012, 0.5689], ["C", "2i", 0.2783, 0.1366, 0.6405], ["C", "2i", 0.2838, 0.414, 0.1264], ["C", "2i", 0.3096, 0.3216, 0.028], ["C", "2i", 0.3302, 0.9848, 0.6791], ["C", "2i", 0.3995, 0.2838, 0.6054], ["C", "2i", 0.4202, 0.6097, 0.3126], ["C", "2i", 0.4592, 0.5092, 0.2098], ["H", "2i", 0.0683, 0.6375, 0.4584], ["H", "2i", 0.0639, 0.4842, 0.2188], ["H", "2i", 0.1313, 0.2052, 0.3116], ["H", "2i", 0.1683, 0.1555, 0.8739], ["H", "2i", 0.2184, 0.6862, 0.9159], ["H", "2i", 0.2264, 0.9417, 0.3907], ["H", "2i", 0.2194, 0.7432, 0.7291], ["H", "2i", 0.3127, 0.7017, 0.2938], ["H", "2i", 0.3488, 0.5113, 0.3522], ["H", "2i", 0.4578, 0.3256, 0.0126], ["H", "2i", 0.4598, 0.6946, 0.5104], ["H", "2i", 0.4828, 0.9578, 0.6916], ["O", "2i", 0.2696, 0.5379, 0.5302], ["O", "2i", 0.3707, 0.4971, 0.8019], ["O", "2i", 0.4622, 0.208, 0.5114], ["N", "2i", 0.0619, 0.3224, 0.5769], ["Cl", "2i", 0.2458, 0.8964, 0.1209]], "relaxed_in": "r²SCAN+rVV10", "starting_structure": "a measured one from the Crystallography Open Database"}, "values": {"mean_charges_e": {"C": 0.21, "H": 0.16, "O": -1.2, "N": -1.37, "Cl": -0.25}, "charges_of_unlike_sites_e": {"C1": -0.03, "C2": 0.03, "C3": 0.0, "C4": 0.03, "C5": 0.34, "C6": -0.04, "C7": 0.03, "C8": -0.03, "C9": 1.53, "C10": 0.0, "C11": -0.03, "C12": -0.01, "C13": -0.02, "C14": 0.57, "C15": -0.04, "C16": 1.01, "H1": 0.52, "H2": 0.07, "H3": 0.04, "H4": 0.1, "H5": 0.11, "H6": 0.09, "H7": 0.07, "H8": 0.06, "H9": 0.06, "H10": 0.08, "H11": 0.62, "H12": 0.05, "O1": -1.27, "O2": -1.19, "O3": -1.13}, "mean_basin_volumes_Å3": {"C": 9.6, "H": 5.7, "O": 16.8, "N": 14.4, "Cl": 30.2}}, "ground_state": {"method": "r²SCAN+rVV10", "program": "our DFT code", "energy_above_hull_meV_per_atom": 245, "magnetic_order": "none"}, "notes_on_the_results": {"notes": ["The basins leave out 3% of the cell, where the density is under 0.001 electrons per bohr³."]}, "run_times": {"this_property": ["Our DFT code, r²SCAN+rVV10 single point with Bader charges (66 atoms, 72 k-points): 31 s on 16 vCPUs (AMD EPYC)."]}}